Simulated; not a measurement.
{"formula": "ScIn2", "space_group": "Cmmm", "property": "plasma frequency and Fermi velocity", "method": {"name": "r²SCAN", "program": "The DFT code and BoltzTraP2 26.3.1", "known_error": "In our tests on 28 metals, its plasma frequencies missed the measured ones by 13% in the median and were mostly too high, most of all in the magnets Fe and FeSn, at 1.7 and 2.6 times the measured."}, "notes": ["BoltzTraP2 interpolated the bands from 650 irreducible k-points. The sums over the Fermi surface are at 300 K, without spin–orbit coupling. The plasma frequency is Drude's, unscreened. All electrons are taken to have one mean free path λ, which isn't calculated. Correlations that make electrons heavier are left out."], "caution": "The crystal's structure or ground state is in some doubt; see the notes after the results.", "structure": {"cell": {"a": 4.44, "b": 13.654, "c": 4.467}, "sites": [["Sc", "4i", 0, 0.3437, 0], ["In", "2a", 0, 0, 0], ["In", "2c", 0.5, 0, 0.5], ["In", "4j", 0, 0.1763, 0.5]], "relaxed_in": "r²SCAN", "starting_structure": "a calculated one from the Materials Project"}, "values": {"plasma_frequency_eV": 4.26, "rms_fermi_velocity_1e5_m_per_s": 5.88, "resistivity_times_mean_free_path_1e-16_ohm_m2": 17.5, "lowest_plasma_frequency_eV": 3.6, "highest_plasma_frequency_eV": 5.04, "resistivity_times_mean_free_path_along_best_axis_1e-16_ohm_m2": 12.7, "resistivity_times_mean_free_path_along_worst_axis_1e-16_ohm_m2": 23.3}, "ground_state": {"method": "r²SCAN", "program": "dft", "energy_above_hull_meV_per_atom": 0, "magnetic_order": "none"}, "notes_on_the_results": {"notes": ["The plasma frequency is 5.04 eV along a, 3.99 along c and 3.60 along b, with a root mean square of 4.26. On their own k-mesh, these sums have 0.45 states per eV and atom at the Fermi level.", "The resistivity times λ is 12.7 × 10⁻¹⁶ Ω m² along a, 19.9 along c and 23.3 along b, with a harmonic mean of 17.5.", "The remaining notes are on the crystal's structure and ground state.", "Learned potentials relaxed some other structures of this formula and put them higher, and DFT didn't calculate them, so one may still be lower."]}, "run_times": {"this_property": ["r²SCAN single point with band energies (6 atoms, 336 k-points, bands at 116 k-points): 19 s on 4 vCPUs (AMD EPYC).", "r²SCAN single point with band energies, 4 runs (6 atoms, 336 k-points): from 8 s (bands at 261 k-points) to 11 s (bands at 650 k-points) on 16 vCPUs (AMD EPYC), summing to 37 s.", "BoltzTraP2, band interpolation and Boltzmann transport, 3 runs (6 atoms, 5 bands): from 5 s (261 irreducible k-points) to 7 s (650 irreducible k-points) on 4 vCPUs (Intel Xeon), summing to 18 s.", "Together these used 12 vCPU-minutes."]}}